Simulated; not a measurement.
{"step": "N• + H₂ → N–H + H", "site": "a dangling bond on N, backed by two Si", "place": "0.1 Å into the Si from interface 2, Si(001) under Si₃N₄", "stack": "Si₃N₄ on Si(001)", "series": ["the step X• + H₂ → X–H + H (X is the site's own atom), at the dangling bonds in a stack of Si₃N₄ on Si(001)"], "model": "The clean cell has 253 atoms and is 11.5 × 11.5 Å in the plane. It repeats 19 Å of Si and 10 Å of amorphous Si₃N₄, with no vacuum. In the plane the Si has r²SCAN's lattice constant (a = 5.444 Å). The film is one small network of about 2.9 g/cm³, which stands in for the glass. 12% of its atoms are H, which its band edges and permittivity leave out. The channel's atoms with one, two and three bonds to N number 1, 6 and 2 at interface 1, and 2, 5 and 3 at interface 2. The cell has one twofold N atom and one fourfold N atom. The cell is one of 48 networks that were annealed by switching bonds under a model of springs, with 18 H atoms on chosen sorts of site. The learned potential PET-MAD relaxed the lowest, and r²SCAN chose among eight for a low energy, a clean gap, a small field in the channel and a usual density. The cell was aged until 47 anneals and pushes with PET-MAD proposed nothing that r²SCAN put 0.01 eV lower. r²SCAN then relaxed its atoms and its period. A real interface has many local structures, and this is only one.", "method": "Plane-wave PAW DFT in our DFT code, with waves that fade out about a cutoff of 510 eV and end at 561, the one k-point (¼, ¼, ¼) and 0.01 eV of Gaussian smearing. A model of springs sketched routes for this step, with its possible partners and the sides from which they meet. A learned potential followed those, and proposed 3 routes. The meta-GGA r²SCAN took a single point at each one's top, and relaxed the ends of each, with all atoms free in a fixed lattice. It ran a climbing-image nudged elastic band of five inner images on 1 of them. The screened hybrid HSE06 then relaxed that route's ends and band again. The values in the double range-separated hybrid HISS and the long-range corrected hybrid LC-ωPBE are single points on HSE06's structures. The values in r²SCAN+rVV10 and the GGA RPBE are single points on r²SCAN's structures. The periodic images of each stage's fitted dipole are removed by this study's own model of layered dielectrics. Every functional's start, top and end were solved with a search for lower electronic states. This is one step at one site of one model, and another mechanism can be lower. The energies have no vibrations, tunnelling or temperature.", "known_errors": "Against 10 measured activation energies of H₂'s reaction with dangling bonds and of the H's loss, with zero-point terms, HSE06 was 0.35 eV off on average (16% of their size). That missed our marks, but beat predicting no change between like cases. The others' mean misses were: HISS 0.36 eV (17%), r²SCAN 0.39 eV (18%). At the Si and Ge of a channel, its barriers counted from H₂ in the gas were on average 0.33 eV too low (21%), and its energies to free an H atom 0.48 eV too high (18%). Some of the measured barriers count from H₂ dissolved in the oxide, which could move that first error by 0.1 eV (6%) either way. Those are all in Si, SiGe, SiC or SiO₂, and no other material's, passivant's or step's energy was checked. In 162 cases drawn at random, a wider search from another seed found a top over 0.1 eV lower in r²SCAN for 11, by up to 1.05 eV (65% of its barrier). In 124 cases, VASP's r²SCAN barrier on the same structures differed by 0.01 eV on average (0.9%). A site alone was relaxed once from the clean stack's structure, with no search for lower forms. ", "notes": ["In HSE06 and r²SCAN the H that is given off ends bonded to Si187, and not as a free atom.", "In HSE06, HISS, r²SCAN, r²SCAN+rVV10 and RPBE the end has a hole in the stack's own bands, or on atoms further from the site. Its energy then may depend on this thin cell, so no barrier or reaction energy uses it.", "In LC-ωPBE the end has spin or a change of bonds elsewhere in the stack. Its energy then depends on this thin cell, so no barrier or reaction energy uses it.", "In RPBE the top has a hole in the stack's own bands, or on atoms further from the site. Its energy then may depend on this thin cell, so no barrier or reaction energy uses it."], "conventions": "The reaction energy is the end's less the start's. Each is this route's own local minimum, with the reactants or the products side by side, and their lowest form can lie well under it. Atoms keep their numbers in the clean stack, but for added ones and the site's own H, which follow those, and z runs across the layers. Each near atom is given in one periodic image, so a bond may cross the cell's edge. An IAO charge is an atom's charge in our DFT code's intrinsic atomic orbitals.", "bonds_in_HSE06": {"broken": ["H254–H255"], "formed": ["N131–H254", "Si187–H255"]}, "barrier_eV": {"HSE06": 0.08, "HISS": 0.17, "LC-ωPBE": 0.22, "r²SCAN": 0.03, "r²SCAN+rVV10": 0.03}, "agreement_of_the_functionals": {"spread_of_the_barrier": "0.19 eV, where HSE06's barrier is 0.08 eV"}, "paths": {"HSE06": {"distance_along_it_angstrom": [0.0, 0.34, 0.74, 1.02, 1.28, 1.58, 1.89], "uncorrected_energy_eV": [0.0, 0.02, 0.08, -0.18, -0.66, -0.79, -0.81], "lengths_angstrom": {"N131–H254": [2.02, 1.87, 1.57, 1.25, 1.05, 1.03, 1.02], "Si187–H255": [2.21, 2.05, 1.84, 1.67, 1.52, 1.51, 1.51], "H254–H255": [0.76, 0.77, 0.84, 1.06, 1.35, 1.49, 1.62]}}, "r²SCAN": {"distance_along_it_angstrom": [0.0, 0.29, 0.61, 0.9, 1.2, 1.51, 1.84], "uncorrected_energy_eV": [0.0, 0.01, 0.04, -0.1, -0.61, -0.76, -0.79], "lengths_angstrom": {"N131–H254": [2.01, 1.89, 1.67, 1.35, 1.07, 1.04, 1.03], "Si187–H255": [2.23, 2.06, 1.89, 1.72, 1.54, 1.51, 1.51], "H254–H255": [0.76, 0.77, 0.81, 0.98, 1.3, 1.46, 1.6]}}}, "hydrogen's_vibrations_in_r²SCAN": {"moving_atoms_with_all_others_held": ["H254", "H255"], "harmonic_modes_per_cm": {"start": [278, 329, 533, 715, 819, 4111], "top": [300, 441, 726, 977, 1062, 3193], "end": [472, 876, 986, 1170, 2061, 3199]}, "note": "The top's unstable mode needs atoms that are held here, so it isn't among these, and the top's zero-point term keeps a mode too many.", "zero_point_energy_to_add_eV": {"barrier": {"H": -0.005, "D": -0.004}, "reverse_barrier": {"H": -0.128, "D": -0.091}, "reaction_energy": {"H": 0.123, "D": 0.087}}}, "rates": {"about": "Estimates as (kT/h) exp(−barrier/kT), with any zero-point term above, and with no entropy or tunnelling. They are for atoms that already lie as at that end, so the supply of a reactant isn't in them. A barrier under 0.15 eV has none, nor has a path with no top between its ends, or an end that is held or that lies over a dip. The isotope ratio is from the harmonic partition functions of the modes above. An error of 0.1 eV is a factor of 18 at 125 °C, and of 6 at 400 °C.", "forward at 125 °C": {"log10_per_second": {"HISS": 10.8, "LC-ωPBE": 10.2}, "spread_in_decades": 0.6, "rate_over_that_with_D_for_every_moving_H": 1.2}, "forward at 400 °C": {"log10_per_second": {"HISS": 11.9, "LC-ωPBE": 11.5}, "spread_in_decades": 0.4, "rate_over_that_with_D_for_every_moving_H": 1.2}}, "electrons_in_HSE06": {"gap of Si, eV": 1.13, "start": {"iao_charges": {"H254": 0.05, "H255": -0.04, "N131": -1.07}, "hirshfeld_spins": {"N131": 0.15, "Si17": 0.14, "Si7": 0.11, "Si195": 0.1}, "localised orbitals over the valence edge of Si": [{"eV": 0.22, "spin": "down", "filling": 0.0, "largest_shares": {"Si17": 0.13, "N131": 0.12, "Si7": 0.11, "Si195": 0.09}}]}, "top": {"iao_charges": {"H254": 0.16, "H255": -0.17, "N131": -1.05}, "hirshfeld_spins": {"Si17": 0.14, "Si7": 0.12, "N131": 0.11, "Si195": 0.08}, "localised orbitals over the valence edge of Si": [{"eV": 0.11, "spin": "down", "filling": 0.0, "largest_shares": {"Si17": 0.14, "Si7": 0.11, "N131": 0.09, "Si195": 0.07}}]}, "end": {"iao_charges": {"H254": 0.31, "H255": -0.25, "N131": -1.0}, "hirshfeld_spins": {"Si16": 0.17, "N247": 0.14, "Si9": 0.09, "Si17": 0.06}}}, "ends_in_HSE06": {"start": [{"atom": "H254", "bonds_angstrom": {"H255": 0.756}}, {"atom": "H255", "bonds_angstrom": {"H254": 0.756}}, {"atom": "N131", "bonds_angstrom": {"Si7": 1.664, "Si173": 1.668}, "bond_angles_degrees": [133.0]}], "end": [{"atom": "H254", "bonds_angstrom": {"N131": 1.022}}, {"atom": "H255", "bonds_angstrom": {"Si187": 1.505}}, {"atom": "N131", "bonds_angstrom": {"H254": 1.022, "Si173": 1.718, "Si7": 1.766}, "bond_angles_degrees": [107.8, 109.6, 133.2]}]}, "near_atoms_in_HSE06_angstrom": {"start": {"H255": [-0.39, -0.27, -0.25], "H254": [0.05, -0.44, 0.34], "Si187": [0.11, 1.86, -0.57], "N252": [-1.48, 1.29, -1.32], "N131": [0.53, -1.92, 1.63], "N207": [1.4, 1.29, -1.51], "N243": [0.04, 2.1, 1.2], "H138": [0.6, -1.88, -2.18], "Si173": [1.44, -2.65, 0.44], "Si156": [1.1, 0.25, -2.87], "Si8": [-1.28, 1.71, 2.26], "N210": [0.4, -3.11, -0.83], "N137": [1.35, -1.39, -2.66], "Si7": [-0.93, -2.29, 2.34], "H136": [-3.16, 0.17, 1.24], "N249": [2.82, -1.87, -0.29], "N202": [-2.41, -2.25, -0.82], "H120": [2.99, 1.16, 1.22], "Si123": [-1.25, -3.44, -0.55], "Si17": [-1.25, -0.36, 3.68], "H124": [-1.47, -3.92, 0.83], "Si11": [2.64, -1.13, 3.6], "N246": [2.17, -4.07, 1.11], "Si1": [3.08, -3.35, 2.46]}, "top, those over 0.1 Å from the start": {"H255": [0.0, 0.0, 0.0], "H254": [0.18, -0.55, 0.6], "Si187": [0.14, 1.76, -0.5], "N131": [0.45, -1.81, 1.5]}, "end, those over 0.1 Å from the start": {"H255": [0.11, 0.16, 0.06], "H254": [0.43, -0.83, 1.3], "Si187": [0.21, 1.59, -0.41], "N131": [0.45, -1.83, 1.51], "N207": [1.51, 1.28, -1.53], "N243": [0.12, 2.16, 1.39], "H138": [0.59, -1.9, -2.3], "Si7": [-1.07, -2.24, 2.31], "H124": [-1.37, -3.92, 0.8], "N246": [2.08, -4.03, 1.14]}}, "run_times": ["r²SCAN relaxation in our DFT code (253 atoms): 48 s on 16 vCPUs (AMD EPYC).", "r²SCAN single point with a search for lower states in our DFT code, 5 runs (252 to 254 atoms): 81 to 764 s each on 16 vCPUs (AMD EPYC, AMD EPYC 9755, Intel Xeon Platinum 8259CL).", "sketches of the reaction's routes from a model of springs: 3 s on 2 vCPUs (AMD EPYC).", "searches for saddles and their ends with a learned potential, and not DFT (254 atoms): 44 s on one shared H100.", "r²SCAN single point in our DFT code, 3 runs (254 atoms): 70 to 122 s each on 16 vCPUs (AMD EPYC, Intel Xeon).", "r²SCAN relaxation of a reaction's end in our DFT code, 7 runs (252 to 254 atoms): 118 to 535 s each on 16 vCPUs (AMD EPYC, AMD EPYC 9R45, Intel Xeon).", "r²SCAN elastic band in our DFT code (254 atoms): 1,624 s on 16 vCPUs (AMD EPYC).", "HSE06 relaxation in our DFT code (253 atoms): 280 s on 16 vCPUs (AMD EPYC).", "HSE06 single point with a search for lower states in our DFT code, 2 runs (253 to 254 atoms): 389 to 1,309 s each on 32 vCPUs (AMD EPYC, AMD EPYC 9755).", "HSE06 relaxation of a reaction's end in our DFT code, 2 runs (254 atoms): 1,007 to 1,299 s each on 16 vCPUs (AMD EPYC, Intel Xeon).", "HSE06 elastic band in our DFT code (254 atoms): 223 s on one H100.", "HSE06 single point with a search for lower states in our DFT code, 3 runs (252 to 254 atoms): 37 to 41 s each on one H100.", "HSE06 relaxation of a reaction's end in our DFT code (252 atoms): 30 s on one H100.", "HISS single point with a search for lower states in our DFT code, 2 runs (252 to 254 atoms): 52 to 61 s each on one H100.", "HISS single point with a search for lower states in our DFT code, 3 runs (253 to 254 atoms): 376 to 728 s each on 32 vCPUs (AMD EPYC, Intel Xeon).", "RPBE single point with a search for lower states in our DFT code, 5 runs (252 to 254 atoms): 101 to 149 s each on 16 vCPUs (AMD EPYC, Intel Xeon).", "r²SCAN+rVV10 single point with a search for lower states in our DFT code, 5 runs (252 to 254 atoms): 123 to 468 s each on 16 vCPUs (AMD EPYC, AMD EPYC 9755, AMD EPYC 9R45, Intel Xeon, Intel Xeon 6975P-C).", "LC-ωPBE single point with a search for lower states in our DFT code, 4 runs (252 to 254 atoms): 102 to 157 s each on one H100.", "LC-ωPBE single point with a search for lower states in our DFT code (253 atoms): 68 s on one H200.", "r²SCAN displacements of hydrogen in our DFT code, 3 runs (254 atoms): 417 to 1,119 s each on 16 vCPUs (AMD EPYC, AMD EPYC 9755, AMD EPYC 9R45)."]}